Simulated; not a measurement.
{"formula": "La2N2Se", "space_group": "C2/c", "property": "Seebeck coefficient against doping and temperature", "of": {"carriers": "holes"}, "method": {"name": "Boltzmann equation at a constant relaxation time, on HSE06's bands with spin–orbit coupling, as our own script fitted them to its levels and r²SCAN's", "program": "The DFT code and BoltzTraP2 26.3.1", "known_error": "In our tests on 16 doped crystals with gaps under 1 eV in r²SCAN, it missed 66 measured coefficients by 20 μV/K in the median, and nine in ten by under 70."}, "notes": ["BoltzTraP2 interpolated the bands from 507 k-points that symmetry leaves distinct, and misses further points near the edges by about 3 meV.", "Each mass is that of one parabolic band with as many holes and the same conductivity or Seebeck coefficient.", "While one sign of carrier conducts, the coefficient depends on how the relaxation time changes with energy, and not on its length. The second set of values has scattering in proportion to the density of states, which in doped crystals missed measurements by more, nearly always falling short, and sometimes had the wrong sign.", "The highest power factor is sought among the dopings of 10¹⁷ to 10²¹ per cm³ that give the coefficient the carriers' own sign, and leave the Fermi level within 0.5 eV of the gap.", "Doping only moves the Fermi level in the static crystal's bands, which is crude at 10²¹ per cm³. Phonon drag and polarons are left out, and whether the crystal can be so doped or so heated isn't calculated."], "caution": "Some of these results are doubtful; see the notes after them.", "structure": {"cell": {"a": 14.236, "b": 4.257, "c": 6.76, "beta": 100.94}, "sites": [["La", "8f", 0.1474, 0.2162, 0.148], ["N", "8f", 0.2226, 0.3677, 0.5305], ["Se", "4e", 0, 0.7237, 0.25]], "relaxed_in": "r²SCAN", "starting_structure": "a calculated one from the Alexandria database"}, "values": {"net_doping_per_cm3": [1e+18, 1e+19, 1e+20, 1e+21], "seebeck_coefficient_microvolt_per_K": {"300 K": [593, 395, 205, 44], "600 K": [672, 473, 277, 101], "900 K": [708, 519, 322, 137]}, "seebeck_coefficient_with_scattering_by_density_of_states_microvolt_per_K": {"300 K": [537, 340, 157, 30], "600 K": [630, 432, 240, 87], "900 K": [669, 492, 297, 133]}, "seebeck_coefficient_by_axis_microvolt_per_K": {"best conducting": {"300 K": [595, 398, 207, 47], "600 K": [676, 478, 281, 108], "900 K": [720, 526, 329, 145]}, "second": {"300 K": [583, 386, 196, 27], "600 K": [652, 453, 256, 63], "900 K": [663, 485, 287, 92]}, "third": {"300 K": [607, 410, 220, 59], "600 K": [686, 488, 291, 95], "900 K": [636, 520, 322, 118]}}, "conductivity_over_relaxation_time_1e18_per_ohm_m_s": {"300 K": [0.046, 0.46, 4.6, 36], "600 K": [0.042, 0.42, 4.1, 34], "900 K": [0.038, 0.38, 3.7, 33]}, "conductivity_over_relaxation_time_by_axis_1e18_per_ohm_m_s": {"best conducting": {"300 K": [0.11, 1.1, 11, 86], "600 K": [0.097, 0.97, 9.6, 83], "900 K": [0.091, 0.9, 9.0, 83]}, "second": {"300 K": [0.029, 0.29, 2.8, 19], "600 K": [0.023, 0.23, 2.3, 16], "900 K": [0.019, 0.19, 1.8, 13]}, "third": {"300 K": [0.004, 0.041, 0.42, 4.3], "600 K": [0.0041, 0.041, 0.41, 3.8], "900 K": [0.0041, 0.039, 0.39, 3.5]}}, "undoped_seebeck_coefficient_microvolt_per_K": {"900 K": 38}, "undoped_seebeck_coefficient_with_scattering_by_density_of_states_microvolt_per_K": {"900 K": -283}, "undoped_seebeck_coefficient_by_axis_microvolt_per_K": {"best conducting": {"900 K": 482}, "second": {"900 K": -547}, "third": {"900 K": -421}}, "undoped_conductivity_over_relaxation_time_1e18_per_ohm_m_s": {"900 K": 0.0052}, "undoped_conductivity_over_relaxation_time_by_axis_1e18_per_ohm_m_s": {"best conducting": {"900 K": 0.0087}, "second": {"900 K": 0.0051}, "third": {"900 K": 0.002}}, "undoped_carriers_of_each_sign_per_cm3": {"900 K": 7.2e+16}, "fermi_level_below_the_valence_band_top_eV": {"300 K": [-0.11, -0.05, 0.02, 0.15], "600 K": [-0.28, -0.16, -0.04, 0.14], "900 K": [-0.47, -0.29, -0.11, 0.12]}, "conductivity_mass_in_electron_masses": {"300 K": [0.61, 0.61, 0.61, 0.77], "600 K": [0.68, 0.68, 0.69, 0.82], "900 K": [0.75, 0.75, 0.76, 0.84]}, "seebeck_mass_in_electron_masses": {"300 K": [2.2, 2.2, 2.2, 1.5], "600 K": [2.0, 2.0, 2.0, 1.8], "900 K": [1.9, 1.9, 1.9, 1.8]}, "highest_power_factor_over_relaxation_time_1e10_W_per_m_K2_s": {"300 K": 21, "600 K": 42, "900 K": 64}, "doping_at_that_power_factor_per_cm3": {"300 K": 2e+20, "600 K": 4e+20, "900 K": 7e+20}, "seebeck_coefficient_at_that_power_factor_microvolt_per_K": {"300 K": 150, "600 K": 168, "900 K": 162}, "gap_of_these_bands_eV": 1.28}, "ground_state": {"method": "r²SCAN", "program": "dft", "energy_above_hull_meV_per_atom": 0, "magnetic_order": "none"}, "notes_on_the_results": {"notes": ["The bands are r²SCAN's, corrected by a fit to HSE06's own levels at 40 k-points. Near the edges the fit misses a point that is left out of it by about 7 meV, on average.", "The bands have a gap of 1.28 eV, against a gap of 0.86 eV in r²SCAN with spin–orbit coupling. HSE06 places f bands only roughly, so these results would be unreliable if the narrow f bands of La lay near a band edge, which this calculation doesn't tell.", "Within 0.3 eV of their top, the valence bands have maxima at a point near k = (1, 0.44, 0) (2 valleys). Here k is in the reciprocal axes of the conventional cell. Valleys with a barrier of under 15 meV between them count as one.", "At 900 K and light doping, the undoped crystal's own electrons and holes shrink the second set's values, which then hang on the gap.", "The undoped values hang on the gap, and the coefficient above all on the assumption that electrons and holes have the same relaxation time. At 900 K the two sets disagree even in its sign, so the bands alone don't settle it. At 900 K they hold only for a perfect crystal, since a real one's defects can outnumber so few carriers. At 300 and 600 K the gap is too wide for the sums to give them.", "The values without an axis are for grains of all orientations side by side. In so low a symmetry the axes are the conductivity's principal ones, which are found anew at each doping and temperature. It can conduct under 5% as well along the third as it does at best, so the coefficient there is of little use, and a few carriers of the other sign can set it.", "The remaining notes are on the crystal's structure and ground state.", "At its size, the gap in r²SCAN is typically 20 to 40% too narrow, by our tests, and can be under half the real one."]}, "run_times": {"this_property": ["r²SCAN+SOC single point with band energies, 8 runs (10 atoms, 120 k-points): from 15 s (bands at 9 k-points) to 34 s (bands at 135 k-points) on 16 vCPUs (AMD EPYC), summing to 3.3 min.", "Gaussian-process model of a hybrid's correction to the bands, 3 runs: 2 s each on 4 vCPUs (AMD EPYC), summing to 6 s.", "HSE06+SOC single point with band energies, 2 runs (10 atoms, 25 k-points, light settings): 81 s (bands at 18 k-points) and 2.7 min (bands at 13 k-points) on 16 vCPUs.", "BoltzTraP2, band interpolation and Boltzmann transport (10 atoms, 5 bands, 507 irreducible k-points): 6 s on 4 vCPUs (AMD EPYC).", "BoltzTraP2, band interpolation and search for valleys (10 atoms, 5 bands, 507 irreducible k-points): 5 s on 4 vCPUs (AMD EPYC).", "Together these used 2.0 vCPU-hours."]}}